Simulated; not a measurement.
{"fragment": "CH3O", "formula": "CH3O", "covered_by": "O*, 15 in the cell, or 10.8 a nm²", "face": "Al₃Ta(110)", "about": "Part of a network of reactions for the thermal atomic layer deposition of Al3Ta on itself. The slab was cut from the crystal at rev-vdW-DF2's lattice (a = 3.846, c = 8.550 Å), and is 8.1 Å thick, with its lowest 57% of atoms held and Al outermost. In rev-vdW-DF2 it had the lowest surface energy of 23 endings of 9 low-index faces that aren't polar, each in its smallest cell, at chemical potentials midway between those of the film's equilibria with its two neighbouring solids. In rev-vdW-DF2's tests of this slab with Cl, CO and an adatom, a finer k-mesh than the energies' moved an energy of adsorption by up to 0.01 eV (0.7%), a wider cell (where the site was the same) by 0.01 eV (0.6%), and more held layers by 0.04 eV (2.3%), where the percentages are of those energies' mean size.", "method": "Plane-wave PAW DFT in our DFT code. rev-vdW-DF2 made the structures and vibrations, from starts that learned potentials proposed, and r²SCAN+rVV10, optB88-vdW and RPBE are single points on those structures. optB88-vdW is close kin to rev-vdW-DF2, so their agreement shows little. RPBE has no dispersion, so it binds large fragments too weakly, to the slab and to each other. A star marks what is adsorbed. Energies are electronic, with no zero-point energy unless they say so. PET-MAD ran with D3 dispersion. The slab is Al66Ta18, with its lowest 48 atoms held, in a cell of 1.40 nm² by 25 Å, with a dipole correction. Its k-mesh is 2×2 shifted for structures and 3×3 for energies, which are extrapolated from a Gaussian smearing of 0.2 eV. Each energy had a search for lower electronic states. rev-vdW-DF2's also tested for a magnet, and the other methods have spin only where it found one. In a bond or a structure the slab's atoms are marked (s) and the layer's (l), and z is from the slab's highest atom under the layer alone. Atoms count as bonded within 1.22 times the sum of their covalent radii plus 0.1 Å, and hollows of different stacking aren't told apart. Wavenumbers are with the slab held still, so by the reduced mass the stretch of a bond to one of its atoms is too low, by up to about half where that atom is much the lighter. The layer is held still too, so the stretch of a heavy atom's bond to one of its light atoms can be several times too low. The layer's copies are spectators, and whatever the equation names is added to them. Every structure has that same count, which stay whole on the slab but are arranged anew, and its energy is taken against the layer alone, as its own search arranged it, which needn't be the lowest way. What is added can squeeze the spectators into the rest of a small cell, which can cost more than on a wide face at this coverage. Only a metal atom that is added, bare or in a complex, may bond to spectators, and not if one of its ligands is their like. Any other bond to one counts as another species, and so as another step. Whether such a layer would form, or last at a process's temperature, isn't tested here.", "the_layer_alone_in_rev-vdW-DF2": {"copies_by_their_bonds": {"O to 2 Al and 1 Ta": 8, "O to 2 Al": 4, "O to 3 Al": 3}, "copies_under_a_slab_atom": 1}, "known_errors": ["Against 9 binding energies of H, O and small molecules on Ru, Rh and Ir, derived from measurements, the mean absolute error was 0.33 eV (29% of the mean size) in rev-vdW-DF2, 0.49 (43%) in r²SCAN+rVV10, 0.33 (29%) in optB88-vdW and 0.29 (25%) in RPBE. In rev-vdW-DF2, all of them were too strong. RPBE's error is mostly that of NH₃ and two alkanes, which it binds too weakly or not at all. In rev-vdW-DF2, 7 differences between them of over 0.2 eV (0.61 on average) were 25% off, and 100% had the right sign. So rev-vdW-DF2 missed our pass mark (0.2 eV and 25%, with differences under 50% off and 85% right in sign). Trends between faces are barely tested. No measured case had a halogen, a precursor or a large ligand, or was on Mo or a compound.", "That check is of clean faces. Among spectators only two values were checked, water's binding among O on Ru and CO's barrier to burning among O on Rh (with 0.44 of a layer, against the measured 0.5), and the mean absolute error was 0.18 eV (20% of the mean size) in rev-vdW-DF2, 0.33 (37%) in r²SCAN+rVV10, 0.18 (21%) in optB88-vdW and 0.27 (30%) in RPBE. These are too few for a pass.", "A lower arrangement may exist. A fragment that is no step's reactant has seldom had such a start.", "Of 161 random states and tops on covered faces, a search twice as long from another seed found one lower by over 0.1 eV for 29 (18%), by 1.12 eV at most, and only a higher one for 25. It found one for 1 of the 2 that had none.", "In 14 random cases with no spin in the narrower cells, VASP's r²SCAN+rVV10 gave the saddles' heights over their two ends within 0.008 eV of this program's on average (1.0% of their mean size), and 0.04 eV at worst."], "search": "The learned potential PET-MAD relaxed 124 starts, and then 160 changes to the lowest. Some were set aside, as it broke up (2 starts). Another learned potential relaxed the lowest again. DFT relaxed 4 of the proposed structures.", "reaction": "CH4(g) + H2O(g) → CH3O* + 1.5 H2(g)", "its_energy_eV": {"covered": {"rev-vdW-DF2": -1.55, "r²SCAN+rVV10": -1.66, "optB88-vdW": -1.71, "RPBE": -0.84, "range": "0.87 eV, 60% of their mean size (0.16 eV without RPBE)", "signs": "agree"}, "clean": {"rev-vdW-DF2": -0.44, "r²SCAN+rVV10": -0.38, "optB88-vdW": -0.57, "RPBE": 0.2}}, "rise_from_the_clean_face_eV": {"rev-vdW-DF2": -1.11, "r²SCAN+rVV10": -1.28, "optB88-vdW": -1.14, "RPBE": -1.04, "range": "0.24 eV, 21% of their mean size (0.17 eV without RPBE)", "signs": "agree"}, "in_rev-vdW-DF2": {"bonded": "O to 2 Al", "bonded_on_the_clean_face": "O to 2 Al", "bonds_to_the_slab_Å": {"O5–Al(s)": [1.81, 1.86]}, "own_bonds_Å": {"C1–H2": 1.1, "C1–H3": 1.1, "C1–H4": 1.1, "C1–O5": 1.45}, "bader_charge_e": -0.9, "bader_charges_e": {"C1": 0.44, "H2": 0.03, "H3": 0.04, "H4": 0.06, "O5": -1.47}, "work_function_eV": {"the_layer_alone": 5.01, "with_it": 4.77}, "wavenumbers_cm-1": "71 118 134 188 357 466 987 1131 1161 1423 1448 1449 2943 3023 3041", "to_the_nearest_spectators_Å": ["H2–O(l) 2.82", "O5–O(l) 2.86", "H4–O(l) 2.98"], "structure_Å": "C1 0.00 0.00 2.14; H2 0.91 0.61 2.09; H3 -0.04 -0.54 3.10; H4 -0.89 0.63 2.03; O5 0.02 -0.96 1.05; Al(s) -1.01 -1.06 -0.50; Al(s) 1.05 -2.34 0.48; O(l) 3.10 0.91 0.34; O(l) -2.56 -0.38 -0.03; O(l) -2.52 2.35 0.21"}, "doubts": ["Some of these results are doubtful; see the notes after them."], "notes_on_the_results": {"doubts": ["CH3O*, with the layer, moves an atom of the slab by about 1.73 Å, so it doesn't simply lie on the face as that was cut."]}, "run_times": ["a search for a fragment's layers with the learned potential PET-MAD (117 atoms): 8,488 s on 16 vCPUs (AMD EPYC).", "anneals by molecular dynamics, and relaxations with a learned potential, and not DFT (99 atoms): 135 s on one shared H100.", "relaxations with a learned potential, and not DFT, 2 runs (99 to 104 atoms): 1 to 2 s each on one shared H100.", "rev-vdW-DF2 relaxation of a slab in our DFT code, 9 runs (99 to 104 atoms): 109 to 278 s each on 16 vCPUs (AMD EPYC, Intel Xeon).", "rev-vdW-DF2 single point on a slab in our DFT code, with a search for lower electronic states, 6 runs (99 to 104 atoms): 23 to 878 s each on 16 vCPUs (AMD EPYC, Intel Xeon).", "a search for a fragment's poses with the learned potential PET-MAD (89 atoms): 187 s on 16 vCPUs (AMD EPYC).", "a search for a fragment's poses among spectators with the learned potential PET-MAD (104 atoms): 754 s on 16 vCPUs (Intel Xeon).", "r²SCAN+rVV10 single point on a slab in our DFT code, with a search for lower electronic states, 3 runs (99 to 104 atoms): 217 to 436 s each on 16 vCPUs (Intel Xeon).", "optB88-vdW single point on a slab in our DFT code, with a search for lower electronic states, 3 runs (99 to 104 atoms): 57 to 130 s each on 16 vCPUs (AMD EPYC, Intel Xeon).", "RPBE single point on a slab in our DFT code, with a search for lower electronic states, 3 runs (99 to 104 atoms): 41 to 144 s each on 16 vCPUs (AMD EPYC, Intel Xeon).", "rev-vdW-DF2 force constants of an adsorbate by finite differences in our DFT code (104 atoms): 1,602 s on 16 vCPUs (Intel Xeon)."]}